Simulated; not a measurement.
{"formula": "Zr2MoAl", "space_group": "P4/mmm", "property": "plasma frequency and Fermi velocity", "method": {"name": "r²SCAN", "program": "The DFT code and BoltzTraP2 26.3.1", "known_error": "In our tests on 28 metals, its plasma frequencies missed the measured ones by 13% in the median and were mostly too high, most of all in the magnets Fe and FeSn, at 1.7 and 2.6 times the measured."}, "notes": ["BoltzTraP2 interpolated the bands from 605 irreducible k-points. The sums over the Fermi surface are at 300 K, without spin–orbit coupling. The plasma frequency is Drude's, unscreened. All electrons are taken to have one mean free path λ, which isn't calculated. Correlations that make electrons heavier are left out."], "structure": {"cell": {"a": 3.443, "c": 6.442}, "sites": [["Zr", "2g", 0, 0, 0.2381], ["Mo", "1c", 0.5, 0.5, 0], ["Al", "1d", 0.5, 0.5, 0.5]], "relaxed_in": "r²SCAN", "starting_structure": "a calculated one from the Alexandria database"}, "values": {"plasma_frequency_eV": 4.12, "rms_fermi_velocity_1e5_m_per_s": 4.69, "resistivity_times_mean_free_path_1e-16_ohm_m2": 14.2, "lowest_plasma_frequency_eV": 3.17, "highest_plasma_frequency_eV": 4.52, "resistivity_times_mean_free_path_along_best_axis_1e-16_ohm_m2": 11.8, "resistivity_times_mean_free_path_along_worst_axis_1e-16_ohm_m2": 24.3}, "ground_state": {"method": "r²SCAN", "program": "dft", "energy_above_hull_meV_per_atom": 44, "magnetic_order": "none"}, "notes_on_the_results": {"notes": ["The plasma frequency is 4.52 eV in the ab plane and 3.17 along c, with a root mean square of 4.12. On their own k-mesh, these sums have 0.56 states per eV and atom at the Fermi level.", "The resistivity times λ is 11.8 × 10⁻¹⁶ Ω m² in the ab plane and 24.3 along c, with a harmonic mean of 14.2."]}, "run_times": {"this_property": ["r²SCAN single point with band energies, 5 runs (4 atoms, 576 k-points): from 8 s (bands at 105 k-points) to 14 s (bands at 320 k-points) on 4 vCPUs (AMD EPYC), summing to 57 s.", "BoltzTraP2, band interpolation and Boltzmann transport, 3 runs (4 atoms, 5 bands): from 4 s (105 irreducible k-points) to 8 s (605 irreducible k-points) on 4 vCPUs, summing to 16 s.", "Together these used 4.9 vCPU-minutes."]}}